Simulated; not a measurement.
{"formula": "BaNiScS3", "space_group": "Cmcm", "property": "altermagnetism and spin splitting", "method": {"name": "r²SCAN", "program": "dft", "known_error": "Its classing of a given order agreed with a second analysis for all 137 antiferromagnets in our tests, so it is as sure as the calculated order and structure."}, "notes": ["The remaining notes are on the crystal's structure and ground state.", "Without a U, r²SCAN can turn an insulating sulfide or selenide with moments into a metal, as r²SCAN did GaV₄S₈ in our tests, though most such metals had no gap in HSE06 either.", "r²SCAN can give a metal moments that are too large, or that the real one lacks, and can choose the wrong order."], "caution": "The crystal's structure or ground state is in some doubt; see the notes after the results.", "values": {"is_altermagnet": false, "largest_spin_moment_within_a_sphere_μB": 0.84}, "structure": {"cell": {"a": 3.87, "b": 13.431, "c": 9.748}, "sites": [["Ba", "4c", 0, 0.2571, 0.25], ["Ni", "4c", 0, 0.5297, 0.25], ["Sc", "4a", 0, 0, 0], ["S", "4c", 0, 0.9392, 0.25], ["S", "8f", 0, 0.3739, 0.5579]], "relaxed_in": "r²SCAN", "starting_structure": "a calculated one from the Alexandria database"}, "ground_state": {"method": "r²SCAN", "program": "dft", "energy_above_hull_meV_per_atom": 25, "magnetic_order": "antiferromagnetic", "kind_of_order_is_decided_in_this_method": false}, "notes_on_the_results": {"notes": ["In the calculated order, spins are parallel out to 3.87 Å, and opposed in half of the Ni–Ni pairs at 4.94 Å and in half at 6.27 Å. The real crystal's pattern can be another.", "It isn't an altermagnet, since a translation takes one spin's atoms to the other's, which makes the two spins' bands the same at every k-point. None of the orders that were searched is one.", "The remaining notes are on the crystal's structure and ground state.", "The magnetic order is undecided, since the lowest states are too close to rank with confidence.", "In its magnetic order, a distortion strains the crystal by up to 0.8% and shifts atoms by up to 0.08 Å, which is averaged out in the structure that is given."]}}